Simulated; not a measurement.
{"formula": "LaRh2", "space_group": "Fd-3m", "property": "relaxed structure and ground state", "method": {"name": "BLYP", "program": "dft", "in_general": "The crystal is relaxed with density functional theory in a plane-wave PAW code, using BLYP, a GGA functional, with spin. DFT starts from a learned potential's guess (PET-MAD or PET-OMat) where that lies near the starting structure, and from the starting structure too where the guess goes far. A few collinear magnetic orders are tried wherever a moment survives, and the relaxation keeps the starting symmetry unless such an order lowers it. All this is at 0 K, for perfectly ordered crystals, without zero-point energy, spin–orbit coupling, a Hubbard U or long-range dispersion forces."}, "structure": {"origin_choice": 2, "cell": {"a": 7.852}, "sites": [["La", "8a", 0.125, 0.125, 0.125], ["Rh", "16d", 0.5, 0.5, 0.5]], "relaxed_in": "BLYP", "starting_structure": "a measured one from the Crystallography Open Database", "before_relaxation": {"space_group": "Fd-3m", "origin_choice": 2, "cell": {"a": 7.628}, "sites": [["La", "8a", 0.125, 0.125, 0.125], ["Rh", "16d", 0.5, 0.5, 0.5]]}}, "values": {"volume_Å3_per_atom": 20.17, "density_g_per_cm3": 9.46, "formation_energy_eV_per_atom": -0.742, "band_gap_eV": 0.0, "magnetic_order": "none"}, "measured": ["Measured at an unlisted temperature: a = 7.628 Å (Transactions of the Metallurgical Society of AIME 245, 1561, 1969; COD 1539384). The relaxed volume is 9.1% larger."], "notes_on_the_results": {"notes": ["Relaxed LaRh₂: space group Fd-3m, 6 atoms in the primitive cell, 20.17 Å³ per atom, 9.46 g/cm³", "Neighbours: La has 12 Rh at 3.26 Å and 4 La at 3.40 Å. Rh has 6 Rh at 2.78 Å and 6 La at 3.26 Å [icosahedron].", "Formation energy: −0.742 eV per atom, from double hcp La (space group P6_3/mmc) and fcc Rh (space group Fm-3m).", "Magnetism: no moments. No lower state came from starting with parallel spins.", "Band gap (BLYP): none, so it is a metal. The density of states at the Fermi level, averaged over about 0.1 eV, is 0.50 per eV per atom."]}, "run_times": {"this_calculation": ["The learned potential PET-MAD, first guess at the structure, which DFT may not use (6 atoms): 12 s on 4 vCPUs (AMD EPYC).", "BLYP single point, 5 runs (6 atoms): from 4 s (7×7×7 k-mesh, light settings) to 7 s (5×5×5 k-mesh, spin-polarised) on 4 vCPUs (AMD EPYC), summing to 26 s.", "BLYP relaxation (6 atoms, 7×7×7 k-mesh, 5 steps): 6 s on 4 vCPUs (AMD EPYC).", "BLYP single point with band energies (6 atoms, 7×7×7 k-mesh, bands at 72 k-points): 7 s on 4 vCPUs (AMD EPYC).", "Together these used 3.4 vCPU-minutes."]}}